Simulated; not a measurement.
{"series": "Ions by the loss of OMe from MCp(OMe), in the gas", "what_changes": "the central atom, M", "about": "These values are gathered from the members' own records, and the series may have further members that aren't given here. A pair of members is compared in the methods that have both. The methods disagree on it if two put it in opposite orders, each by more than any stated margin, and it's otherwise too close to tell if one is within that margin. Signs are counted likewise. A percentage is null where the mean size is within the margin. Agreement between methods doesn't show that they're right.", "quantities": [{"quantity": "the threshold at 0 K of dissociative attachment, with the electron on what is lost, in eV", "methods_and_checks": ["A threshold is the least energy that an electron has to bring for the parts at rest, with no barrier or resonance calculated, and a negative one means that the step gives out energy. Single points in PySCF, in a triple-zeta basis with diffuse functions (quadruple zeta for CCSD(T)), on ωB97X-D3(BJ) structures, with a shared spin–orbit shift and, unless the value is vertical, zero-point energy. A member may never have been made. Each ion has the lowest form that any start reached. Other isomers weren't searched for, and may lie lower. Thresholds of attachment aren't checked against measurements."], "members": [{"member": "e⁻ + TiCp(OMe) → TiCp + OCH3⁻", "note": "The doublet of TiCp lies too close to its quartet to be sure of its spin.", "ωB97M-V": 3.52, "PBE0-D3(BJ)": 3.46, "r²SCAN-D4": 3.53, "B2GP-PLYP-D3(BJ)": 3.59, "CCSD(T)": 3.65}, {"member": "e⁻ + HfCp(OMe) → HfCp + OCH3⁻", "note": "In ωB97M-V, HfCp(OMe) is a mixture of spins (⟨S²⟩ is 0.26, against 0.00 for a pure singlet), and no energy is corrected for that. In the reference determinant of CCSD(T), HfCp is a mixture of spins (⟨S²⟩ is 0.97, against 0.75 for a pure doublet), which makes CCSD(T) and B2GP-PLYP-D3(BJ) less sure.", "ωB97M-V": 3.8, "PBE0-D3(BJ)": 3.73, "r²SCAN-D4": 3.77, "B2GP-PLYP-D3(BJ)": 3.89, "CCSD(T)": 3.7}, {"member": "e⁻ + MoCp(OMe) → MoCp + OCH3⁻", "ωB97M-V": 3.38, "PBE0-D3(BJ)": 3.36, "r²SCAN-D4": 3.31, "B2GP-PLYP-D3(BJ)": 3.63, "CCSD(T)": 3.55}], "agreement": {"margin": 0.05, "all methods": {"on_each_member's_sign": {"agree": 3, "disagree": 0}, "on_each_pair's_order": {"agree": 1, "disagree": 0, "too_close_to_tell": 2}}, "PBE0-D3(BJ) against ωB97M-V": {"on_each_member's_sign": {"agree": 3, "disagree": 0}, "on_each_pair's_order": {"agree": 3, "disagree": 0}, "mean_difference": -0.05, "mean_absolute_difference_as_percent_of_the_mean_size": 1.4, "mean_absolute_difference_in_changes_between_members_as_percent_of_their_mean_size": 11.9}, "r²SCAN-D4 against ωB97M-V": {"on_each_member's_sign": {"agree": 3, "disagree": 0}, "on_each_pair's_order": {"agree": 3, "disagree": 0}, "mean_difference": -0.03, "mean_absolute_difference_as_percent_of_the_mean_size": 1.0, "mean_absolute_difference_in_changes_between_members_as_percent_of_their_mean_size": 19.0}, "B2GP-PLYP-D3(BJ) against ωB97M-V": {"on_each_member's_sign": {"agree": 3, "disagree": 0}, "on_each_pair's_order": {"agree": 2, "disagree": 0, "too_close_to_tell": 1}, "mean_difference": 0.137, "mean_absolute_difference_as_percent_of_the_mean_size": 3.8, "mean_absolute_difference_in_changes_between_members_as_percent_of_their_mean_size": 42.9}, "CCSD(T) against ωB97M-V": {"on_each_member's_sign": {"agree": 3, "disagree": 0}, "on_each_pair's_order": {"agree": 2, "disagree": 0, "too_close_to_tell": 1}, "mean_difference": 0.0667, "mean_absolute_difference_as_percent_of_the_mean_size": 3.7, "mean_absolute_difference_in_changes_between_members_as_percent_of_their_mean_size": 64.3}}}, {"quantity": "the threshold at 0 K of dissociative ionisation, in eV", "methods_and_checks": ["A threshold is the least energy that an electron has to bring for the parts at rest, with no barrier or resonance calculated, and a negative one means that the step gives out energy. Single points in PySCF, in a triple-zeta basis with diffuse functions (quadruple zeta for CCSD(T)), on ωB97X-D3(BJ) structures, with a shared spin–orbit shift and, unless the value is vertical, zero-point energy. A member may never have been made. Each ion has the lowest form that any start reached. Other isomers weren't searched for, and may lie lower. The check that follows covers only the members that are marked as within it. On 16 measured thresholds of dissociative ionisation (of halomethanes, three hydrides and three carbonyls), ωB97M-V is off by a mean of 0.25 eV (2.1%), which passes the limit of 3% that was set beforehand, as do its trends."], "members": [{"member": "e⁻ + TiCp(OMe) → TiCp⁺ + OCH3 + 2 e⁻", "note": "ωB97M-V is 0.37 eV from CCSD(T) for this value, so the main value is unsure.", "ωB97M-V": 10.4, "PBE0-D3(BJ)": 10.33, "r²SCAN-D4": 10.45, "B2GP-PLYP-D3(BJ)": 10.61, "CCSD(T)": 10.77}, {"member": "e⁻ + HfCp(OMe) → HfCp⁺ + OCH3 + 2 e⁻", "note": "The methods disagree on the spin of HfCp⁺: the triplet is lower in PBE0-D3(BJ) and r²SCAN-D4, by up to 0.08 eV. The relaxed HfCp⁺ is taken as the singlet in every method. In ωB97M-V, HfCp(OMe) is a mixture of spins (⟨S²⟩ is 0.26, against 0.00 for a pure singlet), and no energy is corrected for that. Its own record has more doubts.", "ωB97M-V": 11.23, "PBE0-D3(BJ)": 11.01, "r²SCAN-D4": 11.05, "B2GP-PLYP-D3(BJ)": 11.32, "CCSD(T)": 11.41}, {"member": "e⁻ + MoCp(OMe) → MoCp⁺ + OCH3 + 2 e⁻", "ωB97M-V": 10.59, "PBE0-D3(BJ)": 10.52, "r²SCAN-D4": 10.63, "B2GP-PLYP-D3(BJ)": 10.76, "CCSD(T)": 10.86}], "agreement": {"margin": 0.05, "all methods": {"on_each_member's_sign": {"agree": 3, "disagree": 0}, "on_each_pair's_order": {"agree": 3, "disagree": 0}}, "PBE0-D3(BJ) against ωB97M-V": {"on_each_member's_sign": {"agree": 3, "disagree": 0}, "on_each_pair's_order": {"agree": 3, "disagree": 0}, "mean_difference": -0.12, "mean_absolute_difference_as_percent_of_the_mean_size": 1.1, "mean_absolute_difference_in_changes_between_members_as_percent_of_their_mean_size": 18.1}, "r²SCAN-D4 against ωB97M-V": {"on_each_member's_sign": {"agree": 3, "disagree": 0}, "on_each_pair's_order": {"agree": 3, "disagree": 0}, "mean_difference": -0.03, "mean_absolute_difference_as_percent_of_the_mean_size": 0.8, "mean_absolute_difference_in_changes_between_members_as_percent_of_their_mean_size": 27.7}, "B2GP-PLYP-D3(BJ) against ωB97M-V": {"on_each_member's_sign": {"agree": 3, "disagree": 0}, "on_each_pair's_order": {"agree": 3, "disagree": 0}, "mean_difference": 0.157, "mean_absolute_difference_as_percent_of_the_mean_size": 1.5, "mean_absolute_difference_in_changes_between_members_as_percent_of_their_mean_size": 14.5}, "CCSD(T) against ωB97M-V": {"on_each_member's_sign": {"agree": 3, "disagree": 0}, "on_each_pair's_order": {"agree": 3, "disagree": 0}, "mean_difference": 0.273, "mean_absolute_difference_as_percent_of_the_mean_size": 2.5, "mean_absolute_difference_in_changes_between_members_as_percent_of_their_mean_size": 22.9}}}, {"quantity": "the threshold at 0 K of dissociative attachment, with the electron on what remains, in eV", "methods_and_checks": ["A threshold is the least energy that an electron has to bring for the parts at rest, with no barrier or resonance calculated, and a negative one means that the step gives out energy. Single points in PySCF, in a triple-zeta basis with diffuse functions (quadruple zeta for CCSD(T)), on ωB97X-D3(BJ) structures, with a shared spin–orbit shift and, unless the value is vertical, zero-point energy. A member may never have been made. Each ion has the lowest form that any start reached. Other isomers weren't searched for, and may lie lower. Thresholds of attachment aren't checked against measurements."], "members": [{"member": "e⁻ + TiCp(OMe) → TiCp⁻ + OCH3", "note": "The methods disagree on the spin of TiCp⁻: the quintet is lower in PBE0-D3(BJ) and r²SCAN-D4, by up to 0.15 eV. The relaxed TiCp⁻ is taken as the triplet in every method. In r²SCAN-D4, TiCp⁻ slid away from the electronic state that it started in.", "ωB97M-V": 4.45, "PBE0-D3(BJ)": 4.5, "r²SCAN-D4": 4.53, "B2GP-PLYP-D3(BJ)": 4.65, "CCSD(T)": 4.6}, {"member": "e⁻ + HfCp(OMe) → HfCp⁻ + OCH3", "note": "In ωB97M-V, HfCp(OMe) is a mixture of spins (⟨S²⟩ is 0.26, against 0.00 for a pure singlet), and no energy is corrected for that. In the reference determinant of CCSD(T), HfCp⁻ is a mixture of spins (⟨S²⟩ is 2.22, against 2.00 for a pure triplet), which makes CCSD(T) and B2GP-PLYP-D3(BJ) less sure.", "ωB97M-V": 5.03, "PBE0-D3(BJ)": 4.61, "r²SCAN-D4": 4.62, "B2GP-PLYP-D3(BJ)": 5.09, "CCSD(T)": 4.85}, {"member": "e⁻ + MoCp(OMe) → MoCp⁻ + OCH3", "ωB97M-V": 3.9, "PBE0-D3(BJ)": 3.76, "r²SCAN-D4": 3.64, "B2GP-PLYP-D3(BJ)": 4.18, "CCSD(T)": 3.97}], "agreement": {"margin": 0.05, "all methods": {"on_each_member's_sign": {"agree": 3, "disagree": 0}, "on_each_pair's_order": {"agree": 3, "disagree": 0}}, "PBE0-D3(BJ) against ωB97M-V": {"on_each_member's_sign": {"agree": 3, "disagree": 0}, "on_each_pair's_order": {"agree": 3, "disagree": 0}, "mean_difference": -0.17, "mean_absolute_difference_as_percent_of_the_mean_size": 4.6, "mean_absolute_difference_in_changes_between_members_as_percent_of_their_mean_size": 41.6}, "r²SCAN-D4 against ωB97M-V": {"on_each_member's_sign": {"agree": 3, "disagree": 0}, "on_each_pair's_order": {"agree": 3, "disagree": 0}, "mean_difference": -0.197, "mean_absolute_difference_as_percent_of_the_mean_size": 5.6, "mean_absolute_difference_in_changes_between_members_as_percent_of_their_mean_size": 43.4}, "B2GP-PLYP-D3(BJ) against ωB97M-V": {"on_each_member's_sign": {"agree": 3, "disagree": 0}, "on_each_pair's_order": {"agree": 3, "disagree": 0}, "mean_difference": 0.18, "mean_absolute_difference_as_percent_of_the_mean_size": 4.0, "mean_absolute_difference_in_changes_between_members_as_percent_of_their_mean_size": 19.5}, "CCSD(T) against ωB97M-V": {"on_each_member's_sign": {"agree": 3, "disagree": 0}, "on_each_pair's_order": {"agree": 3, "disagree": 0}, "mean_difference": 0.0133, "mean_absolute_difference_as_percent_of_the_mean_size": 3.0, "mean_absolute_difference_in_changes_between_members_as_percent_of_their_mean_size": 29.2}}}]}